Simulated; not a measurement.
{"formula": "VFeCoSi", "space_group": "F-43m", "property": "relaxed structure and formation energy", "method": {"name": "r²SCAN", "program": "dft", "known_error": "On magnetic metals in our tests, it missed measured formation enthalpies by 0.08 eV per atom and volumes by 2% on average. Its competing phases and elements may have used any of our builds. Put on one zero, their energies agreed within 0.13 meV per atom in nine of ten, but about one magnetic run in fifty ended in another state."}, "notes": ["A learned potential took the relaxation's first steps, and DFT finished it. No distortion of lower symmetry was looked for, except any that an order of spins or orbitals brings, so the crystal may be unstable against one.", "The hull is built from a list of measured and predicted phases of these elements, in the same method. Most of those were relaxed by a learned potential and then loosely by DFT, which in a few left the potential's cell as it was.", "In our tests the cohesive energies of 22 transition metals missed by 0.4 eV per atom on average, and a compound carries its elements' errors in proportion.", "The states at the Fermi level are averaged over about 0.1 eV.", "Our list of phases has no other structure of this formula, so none was compared.", "The relaxed crystal is itself among the listed phases, one from the Materials Project.", "r²SCAN puts the magnetic metals Cr, Fe and Co too low in energy beside many of their compounds, so one that has been made can seem unstable, most of all where that element is among its competing phases. In our tests, the formation energies of CoSb, Co₂P, Zr₂Co, HfCo₂, FeGe, FeSi and Cr₃Si lay about 0.1 to 0.2 eV per atom above measured ones, but those of Pt's alloys with Cr or Fe (CrPt₃, FePt, FePt₃ and Fe₃Pt) lay about as far below.", "r²SCAN can give a metal moments that are too large, or that the real one lacks, and can choose the wrong order."], "values": {"formation_energy_eV_per_atom": -0.415, "energy_above_hull_meV_per_atom": 33, "cohesive_energy_eV_per_atom": 5.1, "band_gap_eV": 0.0, "states_at_fermi_level_per_eV_per_atom": 0.29, "unenhanced_sommerfeld_coefficient_mJ_per_K2_per_mol_of_atoms": 0.68, "density_g_per_cm3": 7.27, "volume_Å3_per_atom": 11.07, "magnetic_order": "ferromagnetic", "kind_of_order_is_decided_in_this_method": true, "net_moment_μB_per_formula_unit": 1.98, "dimensions_of_bonding": 3, "is_polar": false, "nearest_neighbours_Å": {"Fe–Si": 2.43, "V–Co": 2.43, "V–Fe": 2.43}, "neighbours": {"V": "4 Fe at 2.43 Å, 4 Co at 2.43 Å and 6 Si at 2.81 Å", "Fe": "4 Si at 2.43 Å, 4 V at 2.43 Å and 6 Co at 2.81 Å", "Co": "4 V at 2.43 Å, 4 Si at 2.43 Å and 6 Fe at 2.81 Å", "Si": "4 Fe at 2.43 Å, 4 Co at 2.43 Å and 6 V at 2.81 Å"}, "shortest_distances_of_other_pairs_Å": {"V–V": 3.97, "Fe–Fe": 3.97, "Co–Co": 3.97, "Si–Si": 3.97}, "lowest_mixture_of_other_formulas": [{"formula": "V5Si3", "space_group": "I4/mcm", "share_of_atoms": 0.393, "formation_energy_eV_per_atom": -0.622, "structure_is_from": "the Materials Project"}, {"formula": "Fe4Co5Si3", "space_group": "Imm2", "share_of_atoms": 0.393, "formation_energy_eV_per_atom": -0.4, "structure_is_from": "our own calculations"}, {"formula": "Fe9Co7", "space_group": "Pm-3m", "share_of_atoms": 0.197, "formation_energy_eV_per_atom": -0.205, "structure_is_from": "the Materials Project"}, {"formula": "Fe2VSi", "space_group": "Fm-3m", "share_of_atoms": 0.016, "formation_energy_eV_per_atom": -0.363, "structure_is_from": "the Materials Project"}], "energy_above_that_mixture_meV_per_atom": 33}, "measured": ["Measured on VFeCoSi (alloy, Fm-3m): saturation moment per atom 0.525 μB (film, 10 K, saturation magnetisation)."], "structure": {"cell": {"a": 5.616}, "sites": [["V", "4a", 0, 0, 0], ["Fe", "4c", 0.25, 0.25, 0.25], ["Co", "4d", 0.75, 0.75, 0.75], ["Si", "4b", 0.5, 0.5, 0.5]], "relaxed_in": "r²SCAN", "before_relaxation": {"source": "a calculated one from the Materials Project", "space_group": "F-43m", "cell": {"a": 5.651}, "sites": [["V", "4a", 0, 0, 0], ["Fe", "4c", 0.25, 0.25, 0.25], ["Co", "4d", 0.75, 0.75, 0.75], ["Si", "4b", 0.5, 0.5, 0.5]]}}, "notes_on_the_results": {"notes": ["The formation energy is relative to bcc V, ferromagnetic bcc Fe, ferromagnetic fcc Co (lower in r²SCAN than its usual form) and diamond Si.", "It has no gap, as the valence and conduction bands overlap, by at least 0.31 eV."]}, "run_times": {"relaxation_and_ground_state": ["r²SCAN single point, 14 runs: from 3 s (4 atoms, 1,024 k-points, light settings) to 49 s (8 atoms, 972 k-points, spin-polarised) on 4 vCPUs, summing to 4.8 min.", "r²SCAN single point (16 atoms, 1,728 k-points, spin-polarised): 6 s on one H100 GPU.", "r²SCAN relaxation, 6 runs (spin-polarised): from 10 s (4 atoms, 9×9×9 k-mesh, 6 steps) to 86 s (8 atoms, 490 k-points, 6 steps) on 4 vCPUs (Intel Xeon), summing to 3.9 min.", "r²SCAN relaxation, 2 runs (spin-polarised): 8 s (4 atoms, 17×17×17 k-mesh, 5 steps) and 1.8 min (16 atoms, 256 k-points, 6 steps) on 16 vCPUs.", "r²SCAN single point, 3 runs (spin-polarised, light settings): from 13 s (4 atoms, 1,024 k-points) to 3.4 min (8 atoms, 512 k-points) on 4 vCPUs (Intel Xeon), summing to 3.9 min.", "r²SCAN single point (16 atoms, 256 k-points, spin-polarised, light settings): 2.1 min on 16 vCPUs (Intel Xeon).", "r²SCAN single point with band energies, 2 runs (4 atoms, 6,912 k-points, spin-polarised): 7 s (bands at 11 k-points) and 11 s (bands at 177 k-points) on 16 vCPUs (AMD EPYC).", "r²SCAN single point with band energies, 2 runs (4 atoms, 6,912 k-points, spin-polarised): 29 s (bands at 516 k-points) and 29 s (bands at 2 k-points) on 4 vCPUs.", "r²SCAN single point with band energies (4 atoms, 6,912 k-points, bands at 10 k-points, spin-polarised): 3 s on one H100 GPU.", "Together these used 2.0 vCPU-hours and 9 s of an H100."]}}